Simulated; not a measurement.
{"formula": "SrGa2Ge2O8", "space_group": "P2_1/c", "property": "point defect", "of": {"defect": "Tm on Sr's site"}, "method": {"name": "r²SCAN supercell at one k-point, searched from several starting structures in PBEsol, relaxed in VASP, given its energies by single points in our DFT code, corrected for its size, and set against HSE06's band edges, with the 4f electrons of Tm held in the core, as many as Tm³⁺ has", "program": "VASP 6.6.1 for the supercells' structures, with our DFT code for their energies, our DFT code for the band edges and the permittivity, and pydefect 0.10.1 for the correction", "known_error": "This sort of defect wasn't checked systematically, but donors' levels deeper than 0.1 eV were 0.4 eV from measured ones on average, and anion vacancies' 0.6 eV; any level at which the 4f shell of Tm gains or loses an electron is missing, and so is any charge that needs one; formation energies were 0.5 eV off for Schottky and Frenkel pairs, nearly all in halides, and a like calculation of neutral oxygen vacancies was 0.8 eV off. All those tests but the oxygen vacancies' had VASP's energies for the supercells, and not our DFT code's. The cells weren't relaxed again in our DFT code, which would usually change the energies only slightly."}, "notes": ["Charges from +1 to −1 were calculated, in a supercell of 104 atoms whose images lie 12.5 Å apart. There, at one mean-value k-point, away from Γ, VASP relaxed ten defect structures with PBEsol, and then, with r²SCAN, the best at each charge that the defect held. A relaxation stops, often at its first step in the second functional, once it is predicted to gain under 4 meV more in the first or 8 meV in the second, and that gain is counted. One that runs out of steps may have up to 50 meV left. The size correction (after Kumagai and Oba) uses a static permittivity of 7.0 to 7.6 by axis.", "The remaining notes are on the crystal's structure and ground state.", "The gap in r²SCAN is typically 20 to 30% too narrow, by our tests."], "caution": "Some of these results are doubtful; see the notes after them.", "values": {"host_band_gap_eV": 5.15, "stable_charges": [1, 0], "further_charges_may_be_stable": true, "transition_levels": [{"charges": "+1/0", "above_valence_band_eV": null, "below_conduction_band_eV": null}], "formation_energy_with_fermi_level_at_valence_band_top_eV": {"+1": -1.67, "0": null}, "formation_energy_with_fermi_level_in_mid_gap_eV": 0.9, "growth_for_these_energies": {"favours_the_defect": "most", "chemical_potentials_from_elements_at_0_K_eV": {"Tm": -6.5, "Sr": -4.62}, "in_equilibrium_with": ["elemental Ge", "solid Ga₂O₃ from the Materials Project", "solid GeO₂ from the Materials Project", "solid Tm₂Ge₂O₇ (structure by analogy)"]}, "unpaired_electrons_outside_4f_shells": {"+1": 0, "0": 1}}, "structure": {"cell": {"a": 8.592, "b": 9.694, "c": 9.214, "beta": 90.51}, "sites": [["Sr", "4e", 0.2499, 0.0869, 0.1152], ["Ga", "4e", 0.069, 0.6934, 0.0532], ["Ga", "4e", 0.4329, 0.0762, 0.7348], ["Ge", "4e", 0.0618, 0.0799, 0.7428], ["Ge", "4e", 0.4411, 0.6986, 0.0575], ["O", "4e", 0.0166, 0.0789, 0.3089], ["O", "4e", 0.0666, 0.6271, 0.6183], ["O", "4e", 0.0697, 0.1976, 0.6001], ["O", "4e", 0.2448, 0.075, 0.8292], ["O", "4e", 0.2614, 0.6348, 0.0022], ["O", "4e", 0.4243, 0.1981, 0.5843], ["O", "4e", 0.433, 0.6296, 0.6174], ["O", "4e", 0.4809, 0.0917, 0.3055]], "relaxed_in": "r²SCAN", "starting_structure": "a measured one from the Crystallography Open Database"}, "ground_state": {"method": "r²SCAN", "program": "our DFT code", "energy_above_hull_meV_per_atom": 0, "magnetic_order": "none"}, "notes_on_the_results": {"notes": ["Aligned by the mean electrostatic potential, HSE06's valence-band top lies 0.83 eV below r²SCAN's, and its conduction-band bottom 0.37 eV above r²SCAN's, whose gap is 3.94 eV with the supercell's settings. Unless it is said below, a deep level stays put while those edges move, so its depth changes by that edge's shift.", "The formation energies and levels are from single points in our DFT code with r²SCAN, at the same k-point, on the structures that VASP relaxed: the perfect cell's and the defect's at a charge of +1, and also as the trapped electron distorts it. The elements' energies are our DFT code's too, as the chemical potentials are. The structures, the spins, the orbitals that decide which states count and the relaxation that follows a capture are VASP's. So are r²SCAN's own gap and band edges above. Our DFT code holds the 4f electrons of Tm in the core too, with an f projector that was set by agreement with VASP.", "It isn't known whether the defect can turn negative.", "At a charge of +1, it has 7 O at 2.38 to 2.50 Å, where Sr had 7 O at 2.58 to 2.70 Å. At a charge of 0 the defect has the localised electron. 34% of its orbital is on one Ge, with 49% in all on three O nearby. The Ge's 4 bonds to O, of 1.75 to 1.80 Å, lengthen by between 0.05 and 0.22 Å. The Ge moves 0.34 Å relative to those neighbours.", "The following capture's numbers are only for information, and aren't settled, since the energy of one of its two charges isn't. At a charge of 0 the defect can capture a hole from the valence-band top, which frees 4.50 eV. The atoms then move, by 5.4 amu^½ Å in mass-weighted distance, and give 2.27 eV to phonons, so the emission peaks at 2.23 eV. Of that relaxation, 0.32 eV is the correction for the cell's size, mostly for the ions' polarisation beyond it. The motion and its forces are only those within the cell. By the forces that set off that motion, the phonons' mean energy is 48 meV, and so the Huang–Rhys factor is 47. That makes the band 0.78 eV wide at half its height in the cold, and 0.91 eV at 300 K. The two states' parabolas cross 0.55 eV up, which is the classical barrier to capture without light. Any error in HSE06's gap passes into these energies.", "The 4f electrons of Tm are held in the core, so any band edge, level or trapping that they would bring is left out. At a charge of −1 the extra electrons spread widely from each of the search's usual starting structures that settled in PBEsol, whose conduction band lies too low. So four distorted starting structures were relaxed again at a k-point where that band lies 0.53 eV higher. None gave a settled structure with those electrons localised in the gap. A DX centre isn't ruled out.", "At a charge of 0 the electron is loosely trapped. In our tests such ones came out up to 1.1 eV deeper than in HSE06, so that charge's energy and levels aren't settled.", "These numbers aren't settled, and are only for information. With the Fermi level at the valence-band top, the formation energy came out at 2.83 eV at a charge of 0. A localised carrier's energy is from an orbital of the distorted cell without it, and moves with its band edge from r²SCAN to HSE06. Counted from the valence-band top, the runs put the level (+1/0) at 4.50 eV.", "O₂ is taken as no richer than at 1000 K and 1 bar, and all else is at 0 K. With the Fermi level less than 1.67 eV above the valence-band top its energy is below zero, so it would form until it had pushed the Fermi level back.", "Only the nearest neighbours are listed, so longer bonds may be left out. HSE06 often makes so wide a gap too narrow, by a few tenths of an eV or, in the widest, by over 2 eV, so levels may lie further from one edge or both than is given, and one just inside the true gap may be missed. The edges' error also passes into the formation energies of charged states, and of those with a shallow or localised carrier."]}, "run_times": {"this_property": ["Our DFT code, r²SCAN single point, 3 runs: from 18 s (52 atoms, 16 k-points) to 33 s (104 atoms, 1 k-point, charged cell) on 16 vCPUs, summing to 81 s.", "Our DFT code, r²SCAN single point (104 atoms, 1 k-point): 92 s on 4 vCPUs (Intel Xeon).", "Our DFT code, HSE06 single point (52 atoms, 8 k-points): 2.4 min on 32 vCPUs (AMD EPYC).", "Our DFT code, r²SCAN single point with band energies (52 atoms, 36 k-points, bands at 4 k-points): 25 s on 16 vCPUs (AMD EPYC).", "Our DFT code, r²SCAN single point with band energies (52 atoms, 36 k-points, bands at 12 k-points): 3.0 min on 4 vCPUs (Intel Xeon).", "Our DFT code, r²SCAN DFPT Γ-point phonons, permittivity and Born charges with their ground state (52 atoms, 16 k-points, further k-points of its own for the field's response): 5.2 min on 16 vCPUs (AMD EPYC).", "pydefect, finite-size charge corrections, 17 runs: 2 to 3 s each on 4 vCPUs, summing to 43 s.", "Its runs, timed or not, include those on the perfect crystal, and any on an element, but not those behind its hull of competing phases."]}}